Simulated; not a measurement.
{"formula": "Sc3AgZn2", "space_group": "P4/mmm", "property": "surface energy and work function", "of": {"face": "(1 0 0)", "terminations": ["3 Sc, with AgZn2 at 1.68 Å beneath it as cut", "AgZn2, with 3 Sc at 1.68 Å beneath it as cut"]}, "method": {"name": "r²SCAN on a slab", "program": "dft", "known_error": "In our r²SCAN tests, work functions were 0.2 eV too low on average and up to 0.7 (37 faces of 16 crystals), and five elements' mean surface energies within 21% of measurement; compounds' are untested."}, "notes": ["The surface stress is rough: in our test on one face of a metal, it went from 0.8 to 1.9 N/m with the mesh and the thickness.", "The cut breaks 23.6 Sc–Zn (2.88 to 2.90 Å), 11.8 Sc–Ag (2.95 Å), 8.8 Sc–Sc (3.35 Å) and 2.9 Ag–Ag (3.35 Å) bonds per nm², for the two new faces together.", "The slab's two sides differ, so its energy and stress are their means, and any pair of numbers is in the order of the terminations.", "The slab is bare and stoichiometric. A learned potential (PET-OMat) chose its cut and starting positions, from which r²SCAN relaxed it, with its middle held. A reconstruction may have been missed, and no other thickness was tried."], "structure": {"cell": {"a": 3.353, "c": 10.109}, "sites": [["Sc", "1a", 0, 0, 0], ["Sc", "2g", 0, 0, 0.3265], ["Ag", "1d", 0.5, 0.5, 0.5], ["Zn", "2h", 0.5, 0.5, 0.1611]], "relaxed_in": "r²SCAN", "starting_structure": "a calculated one from the Alexandria database", "slab": {"atoms": 30, "thickness_A": 16.8, "surface_cell": {"a": 3.35, "b": 10.11, "gamma": 90.0}}}, "values": {"mean_surface_energy_J_per_m2": 1.57, "work_function_eV": [3.33, 4.17], "mean_tensile_surface_stress_averaged_over_directions_N_per_m": 1.3, "outer_atoms_move_out_from_slab_middle_A": [{"Sc": -0.1}, {"Ag": -0.01, "Zn": -0.04}]}, "ground_state": {"method": "r²SCAN", "program": "dft", "energy_above_hull_meV_per_atom": 0, "magnetic_order": "none"}, "notes_on_the_results": {"notes": ["Another cut of this face gives 1.58 J/m²."]}, "run_times": {"this_property": ["The learned potential PET-OMat, first guess at the structure, which DFT may not use (6 atoms): 7 s on 4 vCPUs (Intel Xeon).", "The learned potential PET-OMat, screening and relaxations of candidate slabs, 3 runs (at most 112 atoms): from 32 s (1 face) to 1.9 min (14 faces) on 16 vCPUs (Intel Xeon), summing to 3.5 min.", "r²SCAN relaxation in a fixed cell, 4 runs (cell with vacuum): from 14 s (12 atoms, 121 k-points, 3 steps) to 4.8 min (60 atoms, 22 k-points, 6 steps) on 16 vCPUs, summing to 8.2 min.", "r²SCAN single point, 4 runs: from 32 s (6 atoms, 2,023 k-points) to 88 s (6 atoms, 2,142 k-points) on 4 vCPUs (Intel Xeon), summing to 4.5 min.", "r²SCAN single point, 4 runs: from 25 s (12 atoms, 1,020 k-points) to 2.9 min (60 atoms, 51 k-points, cell with vacuum) on 16 vCPUs (Intel Xeon), summing to 6.7 min.", "Together these used 5.2 vCPU-hours.", "These runs were for 4 cuts of its faces together."]}}